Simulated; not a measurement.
{"formula": "KH4C2PO6", "space_group": "P2_1", "property": "Seebeck coefficient against doping and temperature", "of": {"carriers": "electrons"}, "method": {"name": "Boltzmann equation at a constant relaxation time, on r²SCAN's bands with spin–orbit coupling", "program": "The DFT code and BoltzTraP2 26.3.1", "known_error": "In our only tests with gaps over 1 eV in r²SCAN, on three oxides and TiCoSb, whose gaps reach 2.2 eV, it fell short of all 14 measured coefficients, typically by a third. Our checks add no k-points between the lines that a note describes, so a value can occasionally be off by several times what they show, above all where many bands cross near an edge, as in a supercell."}, "notes": ["Each mass is that of one parabolic band with as many electrons and the same conductivity or Seebeck coefficient.", "The values without an axis are for grains of all orientations side by side. In so low a symmetry the axes are the conductivity's principal ones, which are found anew at each doping and temperature.", "While one sign of carrier conducts, the coefficient depends on how the relaxation time changes with energy, and not on its length. The second set of values has scattering in proportion to the density of states, which in doped crystals missed measurements by more, nearly always falling short, and sometimes had the wrong sign.", "Doping only moves the Fermi level in the static crystal's bands, which is crude at 10²¹ per cm³. Phonon drag and polarons are left out, and whether the crystal can be so doped or so heated isn't calculated.", "The remaining notes are on the crystal's structure and ground state.", "The gap in r²SCAN is typically 20 to 30% too narrow, by our tests."], "caution": "Some of these results are doubtful; see the notes after them.", "values": {"net_doping_per_cm3": [1e+18, 1e+19, 1e+20, 1e+21], "seebeck_coefficient_microvolt_per_K": {"300 K": [-762, -564, -366, -172], "600 K": [-799, -601, -402, -200], "900 K": [-808, -610, -411, -207]}, "seebeck_coefficient_with_scattering_by_density_of_states_microvolt_per_K": {"300 K": [-701, -502, -305, -120], "600 K": [-775, -577, -378, -180], "900 K": [-797, -599, -400, -198]}, "seebeck_coefficient_by_axis_microvolt_per_K": {"best conducting": {"300 K": [-750, -552, -354, -159], "600 K": [-789, -590, -392, -189], "900 K": [-800, -601, -402, -199]}, "second": {"300 K": [-764, -565, -367, -228], "600 K": [-832, -634, -435, -232], "900 K": [-830, -631, -432, -228]}, "third": {"300 K": [-814, -616, -419, -169], "600 K": [-799, -601, -402, -200], "900 K": [-809, -611, -412, -209]}}, "conductivity_over_relaxation_time_1e18_per_ohm_m_s": {"300 K": [0.0024, 0.024, 0.24, 2.0], "600 K": [0.0013, 0.013, 0.13, 1.1], "900 K": [0.00086, 0.0086, 0.086, 0.79]}, "conductivity_over_relaxation_time_by_axis_1e18_per_ohm_m_s": {"best conducting": {"300 K": [0.0051, 0.051, 0.5, 4.2], "600 K": [0.0024, 0.024, 0.24, 2.1], "900 K": [0.0016, 0.016, 0.16, 1.4]}, "second": {"300 K": [0.0011, 0.011, 0.11, 1.0], "600 K": [0.00079, 0.0079, 0.079, 0.76], "900 K": [0.00061, 0.0061, 0.06, 0.58]}, "third": {"300 K": [0.0011, 0.011, 0.11, 0.97], "600 K": [0.0006, 0.006, 0.059, 0.54], "900 K": [0.00041, 0.0041, 0.04, 0.37]}}, "fermi_level_above_the_conduction_band_bottom_eV": {"300 K": [-0.18, -0.12, -0.06, 0.01], "600 K": [-0.41, -0.29, -0.17, -0.05], "900 K": [-0.65, -0.47, -0.29, -0.11]}, "conductivity_mass_in_electron_masses": {"300 K": [12, 12, 12, 14], "600 K": [22, 22, 22, 25], "900 K": [33, 33, 33, 36]}, "seebeck_mass_in_electron_masses": {"300 K": [8.0, 8.0, 8.0, 7.5], "600 K": [5.3, 5.3, 5.3, 4.8], "900 K": [3.8, 3.8, 3.8, 3.4]}, "highest_power_factor_over_relaxation_time_1e10_W_per_m_K2_s": {"300 K": 6.1, "600 K": 4.6, "900 K": 3.4}, "doping_at_that_power_factor_per_cm3": {"300 K": 8e+20, "600 K": 1e+21, "900 K": 1e+21}, "seebeck_coefficient_at_that_power_factor_microvolt_per_K": {"300 K": -191, "600 K": -204, "900 K": -207}, "gap_of_these_bands_eV": 5.75}, "structure": {"cell": {"a": 7.89, "b": 4.591, "c": 8.589, "beta": 100.09}, "sites": [["K", "2a", 0.2136, 0, 0.0305], ["H", "2a", 0.0492, 0.3714, 0.7137], ["H", "2a", 0.2142, 0.2611, 0.4991], ["H", "2a", 0.3813, 0.3989, 0.4077], ["H", "2a", 0.4781, 0.1029, 0.792], ["C", "2a", 0.1343, 0.5863, 0.33], ["C", "2a", 0.2691, 0.4602, 0.4583], ["P", "2a", 0.3692, 0.5536, 0.7617], ["O", "2a", 0.0579, 0.8196, 0.3699], ["O", "2a", 0.1012, 0.4705, 0.199], ["O", "2a", 0.2129, 0.4367, 0.8205], ["O", "2a", 0.318, 0.6643, 0.583], ["O", "2a", 0.4549, 0.8095, 0.8524], ["O", "2a", 0.4941, 0.8078, 0.2454]], "relaxed_in": "r²SCAN", "starting_structure": "a measured one from the Crystallography Open Database"}, "ground_state": {"method": "r²SCAN", "program": "dft", "energy_above_hull_meV_per_atom": 101, "magnetic_order": "none"}, "notes_on_the_results": {"notes": ["The electrons are so heavy that they may hop rather than move in bands, which the calculation assumes.", "The bands have a gap of 5.75 eV, against a gap of 5.75 eV without spin–orbit coupling.", "Within 0.3 eV of their bottom, the conduction bands have minima at the zone-boundary point k = (0.5, 0, −0.5) (one valley) and at the zone-boundary point k = (0.5, 0.5, −0.5) (one valley, 0.05 eV higher). Here k is in the reciprocal axes of the conventional cell. Valleys with a barrier of under 15 meV between them count as one. Where two bands cross, the interpolation can make the crossing look like a valley.", "The sums count the calculated bands' states within 1.2 eV of the band edges, with BoltzTraP2's limit on the Fermi function's argument (fd._FD_XMAX) set to 60. For the second set, our script finds the mean squared velocity at each energy in bins of 0.005 meV, on up to eight randomly shifted k-meshes.", "BoltzTraP2 interpolated the bands from 205 k-points that symmetry leaves distinct, and misses further points near the edges by about 1 meV. The crystal's lattice planes lie up to 8.5 Å apart, so each k-point near a band edge was put on a line of 12 across the zone, at right angles to those planes. As a check, the sums were repeated with lines of half as many, and with a Fourier series that is smoother from one line to the next, each time with other random shifts. That changes the given tables of Seebeck coefficients and conductivities by 1% or less, with a coefficient's size taken as at least 86 μV/K and at most 500.", "The highest power factor is sought among the dopings of 10¹⁷ to 10²¹ per cm³ that give the coefficient the carriers' own sign, and leave the Fermi level within 0.5 eV of the gap. At 900 K it is still rising at one of those limits."]}, "run_times": {"this_property": ["r²SCAN+SOC single point with band energies, 2 runs (28 atoms, 32 k-points): 41 s (bands at 40 k-points) and 45 s (bands at 50 k-points) on 16 vCPUs (AMD EPYC).", "r²SCAN+SOC single point with band energies (28 atoms, 32 k-points, bands at 161 k-points): 3.5 min on 16 vCPUs (Intel Xeon).", "BoltzTraP2, band interpolation and Boltzmann transport, 3 runs (28 atoms, 26 bands): from 26 s to 32 s (both of those: 205 irreducible k-points) on 4 vCPUs (Intel Xeon), summing to 86 s.", "BoltzTraP2, band interpolation and search for valleys (28 atoms, 26 bands, 50 irreducible k-points): 2 s on 4 vCPUs (Intel Xeon).", "Together these used 85 vCPU-minutes."]}}